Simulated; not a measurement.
{"formula": "AgZn2F6", "space_group": "P4_2/mnm", "property": "lattice thermal conductivity", "of": {"temperature_K": 300}, "method": {"name": "harmonic phonons by finite displacements in r²SCAN", "program": "Our DFT code for the forces and phonopy 4.13 for the interpolation, with our own scripts for the force constants and sums", "known_error": "In our tests of r²SCAN, 11 of 136 crystals with a measured structure had an imaginary mode, and in 7 crystals whose lowest mode was at 20i to 73i cm⁻¹, VASP's lay within 9 cm⁻¹ of it."}, "notes": ["Its magnetic state has less symmetry than its space group, as has any distortion that comes with it, which can split modes, and where it makes two kinds of one named point, the softer is listed.", "The remaining notes are on the crystal's structure and ground state.", "r²SCAN can choose the wrong magnetic order, or give one to a crystal that really has none."], "caution": "Some of these results are doubtful; see the notes after them.", "structure": {"cell": {"a": 4.739, "c": 9.983}, "sites": [["Ag", "2a", 0, 0, 0], ["Zn", "4e", 0, 0, 0.3303], ["F", "4f", 0.3118, 0.3118, 0], ["F", "8j", 0.2925, 0.2925, 0.3192]], "relaxed_in": "r²SCAN", "starting_structure": "a calculated one from the Alexandria database"}, "values": {"conductivity_W_per_m_K": null}, "ground_state": {"method": "r²SCAN", "program": "our DFT code", "energy_above_hull_meV_per_atom": 38, "magnetic_order": "antiferromagnetic"}, "notes_on_the_results": {"notes": ["No conductivity was calculated, since the Boltzmann equation needs every phonon to be real.", "There are imaginary modes at 6 of the 8 wavevectors that were calculated. The lowest calculated mode is 87i cm⁻¹ at M. It has 98% of its kinetic energy on F. F moves furthest. So the crystal would distort at 0 K, unless zero-point motion prevents it. Heat can make such a structure stable, which harmonic phonons can't show.", "The remaining notes are on the crystal's structure and ground state.", "Without a U, the gap in r²SCAN of a compound with moments on an open d shell can be several times too narrow."]}, "run_times": {"this_property": ["Our DFT code, r²SCAN single point, 132 runs (spin-polarised): from 61 s (36 atoms, 144 k-points) to 5.8 min (72 atoms, 72 k-points) on 16 vCPUs (AMD EPYC), summing to 7.8 h.", "Our DFT code, PBEsol+U single point, 2 runs (36 atoms, 24 k-points, spin-polarised): 29 to 31 s each on 4 vCPUs (AMD EPYC).", "Our DFT code, PBEsol+U single point (36 atoms, 90 k-points, spin-polarised): 20 s on 16 vCPUs (AMD EPYC).", "Our DFT code, PBEsol+U search for the lowest filling of the orbitals (36 atoms, 12 k-points, spin-polarised, light settings): 38 s on 4 vCPUs (AMD EPYC).", "Our DFT code, PBEsol+U relaxation (36 atoms, 24 k-points, spin-polarised, 4 steps): 17 s on 16 vCPUs (AMD EPYC).", "Our DFT code, PBEsol+U single point with band energies, 2 runs (36 atoms, 90 k-points, spin-polarised): 47 s (bands at 25 k-points) and 73 s (bands at 60 k-points) on 16 vCPUs (AMD EPYC).", "Our DFT code, PBEsol+U DFPT permittivity and Born charges with their ground state (36 atoms, 60 k-points, further k-points of its own for the field's response, spin-polarised): 98 s on 16 vCPUs (AMD EPYC).", "phonopy, phonon spectrum and thermal properties from given force constants (18 atoms): 5 s on 4 vCPUs (AMD EPYC).", "phonopy, phonon density of states from given force constants (18 atoms): 3 s on 4 vCPUs (AMD EPYC).", "Together these used 125 vCPU-hours."]}}